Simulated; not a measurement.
{"formula": "Cu2InGaS4", "space_group": "I-4", "property": "point defect", "of": {"defect": "F on S's site"}, "method": {"name": "HSE06 supercell at one k-point, with the atoms held where r²SCAN left them after a search in PBEsol, and corrected for its size", "program": "VASP 6.6.1, with our DFT code for the band gap and the permittivities, and pydefect 0.10.1 for the correction", "known_error": "Twenty donors' levels were 0.13 eV from measured ones on average, but the eight deeper than 0.1 eV were 0.3 off and the worst 1.2."}, "notes": ["Charges from +1 to −3 were calculated, in a supercell of 48 atoms whose images lie 10.1 Å apart. There, at one mean-value k-point, away from Γ, VASP relaxed 18 defect structures with PBEsol, and then, with r²SCAN, the best at each charge that the defect held. A relaxation stops, often at its first step in the second functional, once it is predicted to gain under 4 meV more in the first or 8 meV in the second, and that gain is counted. One that runs out of steps may have up to 50 meV left. The size correction (after Kumagai and Oba) uses a static permittivity of 10.3 to 10.9 by axis.", "Only the nearest neighbours are listed, so longer bonds may be left out.", "The remaining notes are on the crystal's structure and ground state.", "r²SCAN puts Cu's and Ag's filled d levels too high, so such a compound's gap is typically 0.6 to 1.1 eV too narrow, and can close."], "caution": "Some of these results are doubtful; see the notes after them.", "structure": {"cell": {"a": 5.416, "c": 10.839}, "sites": [["Cu", "2a", 0, 0, 0], ["Cu", "2c", 0, 0.5, 0.25], ["In", "2b", 0, 0, 0.5], ["Ga", "2d", 0, 0.5, 0.75], ["S", "8g", 0.2342, 0.2363, 0.8685]], "relaxed_in": "r²SCAN", "starting_structure": "a calculated one from the Open Quantum Materials Database"}, "values": {"host_band_gap_eV": 1.67, "stable_charges": null, "transition_levels": [{"charges": "+1/-1", "above_valence_band_eV": null, "below_conduction_band_eV": null}]}, "ground_state": {"method": "r²SCAN", "program": "our DFT code", "energy_above_hull_meV_per_atom": 4, "magnetic_order": "none"}, "notes_on_the_results": {"notes": ["VASP then ran HSE06 on four of the defect's structures and on the perfect cell, with the atoms held. Those are the states that were stable in r²SCAN or might become so, and the hybrid hasn't tested any other charge. The valence-band top is the perfect cell's highest level, moved by r²SCAN's step from its k-point to the true top, and the gap of 1.7 eV is HSE06's by our DFT code.", "As the Fermi level rises through the gap, the defect's charge seems to go from +1 to −1. (+1/−1) isn't settled: at a charge of 0, the study in r²SCAN, with self-interaction taken out, traps its electron, and the hybrid binds it less than that study does, and by under 0.6 eV if at all, on a structure from that study. Whatever that state's energy, the charges +1 and −1 cross 1.34 eV above the valence-band top and 0.33 eV below the conduction-band bottom, so the donor level is at least that deep. The charge of −1 may not be stable at all, since the state at a charge of 0 may lie lower.", "Counting from the valence-band top, the study from r²SCAN's energies, in the same gap, has (+1/−1) at 1.25 eV.", "At a charge of +1, it has 1 Ga at 1.93 Å and 1 In at 2.21 Å, where S had 2 Cu at 2.31 Å, 1 Ga at 2.30 Å and 1 In at 2.48 Å (of which 2 Cu are now 3.20 to 3.52 Å away), and lies 0.8 Å off the site. At a charge of −1, it has 1 In at 2.18 Å and 2 Cu at 2.21 to 2.32 Å, where S had 2 Cu at 2.31 Å, 1 Ga at 2.30 Å and 1 In at 2.48 Å (of which 1 Ga is now 3.22 Å away), and lies 1.2 Å off the site, and one In atom has moved 0.8 Å towards the defect's site.", "These further numbers aren't settled. A state at a charge of 0 isn't counted, since a carrier is bound less than in r²SCAN with its self-interaction taken out. If it is counted, then by HSE06's own states, at +1, 0 and −1, the metastable (+1/0) lies 0.21 eV below the conduction-band bottom."]}, "run_times": {"this_property": ["Our DFT code, r²SCAN single point (8 atoms, 75 k-points): 11 s on 4 vCPUs (AMD EPYC).", "Our DFT code, HSE06 single point (8 atoms, 5×5×5 k-mesh): 37 s on 16 vCPUs (AMD EPYC).", "Our DFT code, r²SCAN single point with band energies (8 atoms, 128 k-points, bands at 4 k-points): 14 s on 4 vCPUs (AMD EPYC).", "Our DFT code, r²SCAN DFPT Γ-point phonons, permittivity and Born charges with their ground state (8 atoms, 245 k-points, further k-points of its own for the field's response): 67 s on 16 vCPUs (AMD EPYC).", "pydefect, finite-size charge corrections, 24 runs: 2 to 3 s each on 4 vCPUs, summing to 66 s.", "Its runs, timed or not, include those on the perfect crystal, and the semilocal search for the defect's structures."]}}